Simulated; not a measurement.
{"formula": "MgMn3Fe3P4", "space_group": "P-6m2", "property": "magnetocrystalline anisotropy and orbital moments", "method": {"name": "r²SCAN with spin–orbit coupling, in the projected form, by second variation, summed by tetrahedra, without the spins' canting", "program": "dft", "known_error": "On 20 ferromagnetic metals in our tests, given their measured structures and orders, it had the measured easy direction for 16 and the anisotropy constant within a factor of two for 10, but another order can reverse its sign. r²SCAN has no unique form for spins that can tilt. On 60 random magnets with small cells, in the DFT code but with smearing, older PAW data and coarser k-meshes, the spin–orbit part in its multicollinear form, which we trust less, differed from the projected form's by a median of 21%, and had the other sign for 6."}, "notes": ["The anisotropy field is 2K/M, the magnetic hardness is √(K/μ₀M²), and the bound on the energy product is for a coercivity as large as that field.", "The anisotropy is for 0 K, and includes the dipolar energy. We haven't tested the orbital moments against measurements.", "An element's sites are numbered as they come in the structure.", "The remaining notes are on the crystal's structure and ground state.", "r²SCAN puts the magnetic metals Cr, Fe and Co too low in energy beside many of their compounds, so one that has been made can seem unstable, most of all where that element is among its competing phases.", "r²SCAN can give a metal moments that are too large, or that the real one lacks, and can choose the wrong order."], "values": {"anisotropy_constant_MJ_per_m3": 0.3, "anisotropy_energy_meV_per_magnetic_atom": 0.042, "easy_axis": "c", "direction_is_clear_of_the_k_point_error": true, "anisotropy_field_T": 0.79, "magnetic_hardness_parameter": 0.64, "bound_on_the_energy_product_kJ_per_m3": 181, "spin_magnetisation_T": 0.95, "orbital_moments_μB": {"spins along c": {"Mn": 0.022, "Fe": 0.015}, "spins along a": {"Mn": 0.016, "Fe": 0.023}}}, "structure": {"cell": {"a": 6.875, "c": 3.283}, "sites": [["Mg", "1a", 0, 0, 0], ["Mn", "3j", 0.5358, 0.4642, 0], ["Fe", "3k", 0.2005, 0.7995, 0.5], ["P", "1c", "1/3", "2/3", 0], ["P", "3k", 0.8242, 0.1758, 0.5]], "relaxed_in": "r²SCAN", "starting_structure": "a calculated one from the Open Quantum Materials Database"}, "ground_state": {"method": "r²SCAN", "program": "dft", "energy_above_hull_meV_per_atom": 65, "magnetic_order": "ferromagnetic"}, "notes_on_the_results": {"notes": ["Spin–orbit coupling is added to the collinear state by second variation. In r²SCAN the spin moments within atomic spheres are Mn 2.84, Fe 1.01, P1 −0.08, P2 −0.14 μB. The magnetic atoms are taken to be those of Mn and Fe.", "The easy axis is c. Spins at right angles to it, along a, cost 0.042 meV per magnetic atom more, so K = 0.300 MJ/m³, to within about 0.014 from the k-points and how they are summed.", "In meV per magnetic atom, the energy along a less that along c is made of +0.0391 from spin–orbit coupling in second variation with smearing, +0.0008 from removing the smearing and +0.0021 from the dipolar fields between the atoms (without a sample's shape). Half the change in each element's spin–orbit energy is Mg +0.0000, Mn +0.0154, Fe +0.0197, P +0.0036. That splits what two elements cause together equally between them, and would add up to the first part if second order were exact.", "Orbital moments are means over a site's atoms, projected on orthogonalised (Löwdin) atomic orbitals, in second variation, and positive where parallel to the atom's spin.", "The dipolar part is summed over the spin density of the run without spin–orbit coupling. It leaves out each atom's field on itself, taking an atom to be all the points that lie nearest to it. With touching spheres as the atoms, it would be +0.0029 meV per magnetic atom, in place of +0.0021.", "In its projected form, r²SCAN sees the spin density only along the direction that is being tested, so a tilt of the spins away from that direction has no exchange field. Symmetry lets the spins cant when they lie along some of these directions. The projected form leaves out the energy of that canting, which can exceed the whole anisotropy, and reverse its sign.", "The finest k-mesh has 3,168 points. The directions' energies are summed on it by tetrahedra, which have no smearing but converge more slowly with the k-mesh. The density, the spin and orbital moments and the elements' shares have a Gaussian smearing of 0.1 eV. The PAW data and the cutoff, of 561 eV, are the defaults of the DFT code."]}, "run_times": {"this_property": ["r²SCAN single point (11 atoms, 396 k-points, spin-polarised): 36 s on 4 vCPUs (Intel Xeon).", "NumPy and SciPy, dipolar sum over the spin density: 6 s on 4 vCPUs (Intel Xeon).", "r²SCAN single point with force-theorem magnetic anisotropy, continued from the converged state (11 atoms, 396 k-points, 3,168-point k-mesh for the non-self-consistent bands, spin-polarised): 3.8 min on 4 vCPUs (Intel Xeon).", "Together these used 18 vCPU-minutes."]}}